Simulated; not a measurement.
{"material": "amorphous Mg₂Y₂O₅ on InGaAs₂", "family": "amorphous insulators on silicon, germanium and other cubic channels", "design": {"channel": "InGaAs2", "host": "Y", "guest": "Mg", "share": 0.5, "nitrogen": 0}, "what": "one periodic stack of amorphous Mg₂Y₂O₅ and InGaAs₂(001), with two interfaces", "formula": "Ga24In24Mg34Y34As40O97", "method": "A stack is periodic, with two abrupt interfaces on InGaAs₂(001), and has no native oxide, interlayer, hydrogen or fixed charge. Both of the channel's faces end in Ga and In. The insulator has just enough extra anions to take the electrons of the faces' cut bonds. The channel is an unstrained, ordered cell of eight atoms, and not a random alloy. The insulator was melted and quenched between the faces by the learned potential PET-MAD, with every mass set to 25 u, under restraints that keep the channel whole, its back bonds free of anions, the anions apart and the film unpolarised. Then r²SCAN relaxed it for up to about eight steps at one k-point, with the channel's inner planes held, and lined up the two sides by the potentials at their atoms. The insulator's edges are medians over 6 cells of the glass alone, which PET-MAD quenched and r²SCAN relaxed. They are from PBE0 with 1/ε∞ of exact exchange, in one snapshot of PET-MAD's zero-point and 300 K vibrations. The channel's edges are HSE06's at r²SCAN's lattice, with the valence edge raised as spin–orbit coupling raises r²SCAN's. The code is our DFT code, but for the channel's lattice and spin–orbit shift and the glass's ε∞, which are VASP's.", "check_against_measurements": {"summary": "This method failed its check, against internal photoemission from one group on 12 channels and photoemission from seven groups on silicon. Between channels, a change in the insulator's conduction edge over the channel's valence edge was 0.68 eV off (root mean square), where 0.5 was allowed and predicting no change gives 0.70. A change of insulator was 0.69 eV off for electrons, against 0.64, and 0.87 for holes, against 0.92. Without silica, both were about twice as far off as predicting no change. Against internal photoemission, the conduction edges of insulators other than silica lay 0.5 eV too low on silicon, on average, and 0.5 eV too high on germanium. Barriers for holes were 0.7 eV too high on average, and Al₂O₃'s and HfO₂'s on silicon 0.9 to 2.3 eV too high. Nine of the alloy channels weren't compared, SiGe among them. The channel's gap, which the barrier for electrons subtracts, is unchecked, as are the density, the permittivity and the bonds.", "properties": {}}, "caveats": ["The potential feels no long-range field, and it sets where the ions near the interface end up, and so the interface's dipole. Melting eight pairs again in r²SCAN moved their mean barriers by up to 0.7 eV, and the standard errors leave that out.", "A stack has a gap if r²SCAN gives it over 0.3 eV at its one k-point. The others are averaged in, and the mean is unsound if they are the majority.", "By our own rule, a cell is partly crystallised if its cations' strongest Bragg peak is over half a perfect crystal's. Glassy ones have 0.15 to 0.4 of it, and some lie between.", "The hybrid's gaps of these glasses can miss those of real films by about 2 eV either way. Silica's is 9.9 eV against a measured 8.9 (Afanas'ev and Stesmans, 2000)."], "this_stack": {"electron_barrier_ev": 2.412, "hole_barrier_ev": 2.74, "r2scan_gap_at_one_k_point_ev": 1.532}, "mean_of_all_stacks": {"electron_barrier_ev": 2.428, "hole_barrier_ev": 2.721, "percent_with_a_gap": 100.0}, "partly_crystallised": false, "strongest_bragg_peak_of_the_cations": 0.28, "mean_atom_of_the_channel_faces": {"bonds_to_insulator_anions": 2.188, "bonds_to_insulator_cations": 0.375, "bonds_along_the_face": 0.0, "share_with_under_four_bonds": 0.0}, "largest_force_left_ev_angstrom": 0.054, "quench_ps": 14.4, "structure_from_learned_potential": {"lattice_angstrom": [[11.782, 0.0, 0.0], [0.0, 11.782, 0.0], [0.0, 0.0, 32.811]], "sites_fractional": [["Ga", 0.0216, 0.0407, 0.4507], ["In", 0.248, 0.2389, 0.4402], ["Ga", 0.01, 0.4987, 0.448], ["In", 0.2746, 0.7785, 0.4583], ["Ga", 0.4852, 0.997, 0.4443], ["In", 0.7898, 0.2973, 0.4505], ["Ga", 0.5533, 0.5345, 0.4539], ["In", 0.7301, 0.7681, 0.4457], ["As", 0.1226, 0.3827, 0.3995], ["As", 0.3917, 0.1297, 0.3981], ["As", 0.1202, 0.8812, 0.4095], ["As", 0.3999, 0.6376, 0.4104], ["As", 0.6241, 0.3826, 0.407], ["As", 0.8874, 0.1392, 0.4049], ["As", 0.6082, 0.8863, 0.3988], ["As", 0.8944, 0.6426, 0.4092], ["Ga", 0.0043, 0.2559, 0.3575], ["In", 0.2474, 0.9969, 0.3591], ["Ga", 0.0078, 0.7586, 0.361], ["In", 0.2649, 0.5136, 0.3605], ["Ga", 0.5081, 0.2586, 0.3576], ["In", 0.7578, 0.0097, 0.3586], ["Ga", 0.4988, 0.7478, 0.3577], ["In", 0.7607, 0.5108, 0.3609], ["As", 0.1151, 0.125, 0.3142], ["As", 0.385, 0.375, 0.3142], ["As", 0.1151, 0.625, 0.3142], ["As", 0.385, 0.875, 0.3142], ["As", 0.6151, 0.125, 0.3142], ["As", 0.885, 0.375, 0.3142], ["As", 0.6151, 0.625, 0.3142], ["As", 0.885, 0.875, 0.3142], ["Ga", 0.0, 0.0, 0.2693], ["In", 0.25, 0.25, 0.2693], ["Ga", 0.0, 0.5, 0.2693], ["In", 0.25, 0.75, 0.2693], ["Ga", 0.5, 0.0, 0.2693], ["In", 0.75, 0.25, 0.2693], ["Ga", 0.5, 0.5, 0.2693], ["In", 0.75, 0.75, 0.2693], ["As", 0.1151, 0.375, 0.2244], ["As", 0.385, 0.125, 0.2244], ["As", 0.1151, 0.875, 0.2244], ["As", 0.385, 0.625, 0.2244], ["As", 0.6151, 0.375, 0.2244], ["As", 0.885, 0.125, 0.2244], ["As", 0.6151, 0.875, 0.2244], ["As", 0.885, 0.625, 0.2244], ["Ga", 0.0, 0.25, 0.1795], ["In", 0.25, 0.0, 0.1795], ["Ga", 0.0, 0.75, 0.1795], ["In", 0.25, 0.5, 0.1795], ["Ga", 0.5, 0.25, 0.1795], ["In", 0.75, 0.0, 0.1795], ["Ga", 0.5, 0.75, 0.1795], ["In", 0.75, 0.5, 0.1795], ["As", 0.1151, 0.125, 0.1347], ["As", 0.385, 0.375, 0.1347], ["As", 0.1151, 0.625, 0.1347], ["As", 0.385, 0.875, 0.1347], ["As", 0.6151, 0.125, 0.1347], ["As", 0.885, 0.375, 0.1347], ["As", 0.6151, 0.625, 0.1347], ["As", 0.885, 0.875, 0.1347], ["Ga", 0.0065, 0.9873, 0.09], ["In", 0.2609, 0.2409, 0.09], ["Ga", 0.0022, 0.4989, 0.0904], ["In", 0.2421, 0.7598, 0.0888], ["Ga", 0.5049, 0.9933, 0.0874], ["In", 0.752, 0.249, 0.0909], ["Ga", 0.505, 0.4976, 0.0897], ["In", 0.7484, 0.7515, 0.0856], ["As", 0.1241, 0.3722, 0.0475], ["As", 0.3813, 0.1093, 0.0417], ["As", 0.1104, 0.8734, 0.0368], ["As", 0.3883, 0.6335, 0.0487], ["As", 0.6282, 0.3763, 0.0424], ["As", 0.8871, 0.1128, 0.0506], ["As", 0.6197, 0.8788, 0.036], ["As", 0.8918, 0.6186, 0.0413], ["Ga", 0.0134, 0.2279, 0.0104], ["In", 0.2301, 0.0041, 0.9846], ["Ga", 0.0085, 0.7244, 0.9898], ["In", 0.233, 0.5317, 0.0087], ["Ga", 0.5204, 0.2286, 0.0055], ["In", 0.7555, 0.0325, 0.9932], ["Ga", 0.4771, 0.7535, 0.9954], ["In", 0.8045, 0.4559, 0.9978], ["O", 0.5032, 0.243, 0.5617], ["Y", 0.7567, 0.2241, 0.75], ["O", 0.862, 0.1259, 0.7036], ["O", 0.7463, 0.0489, 0.7755], ["O", 0.5168, 0.4709, 0.7042], ["O", 0.3199, 0.3138, 0.4922], ["O", 0.7333, 0.7045, 0.8861], ["O", 0.1225, 0.1653, 0.6383], ["O", 0.3928, 0.1361, 0.6353], ["O", 0.8962, 0.3038, 0.9851], ["O", 0.8445, 0.5651, 0.6519], ["Mg", 0.2367, 0.6775, 0.7501], ["Mg", 0.2928, 0.8485, 0.9182], ["Y", 0.5272, 0.0696, 0.6847], ["O", 0.1554, 0.6414, 0.58], ["O", 0.0892, 0.669, 0.7863], ["Mg", 0.8912, 0.8634, 0.6139], ["Y", 0.7935, 0.3284, 0.5683], ["Y", 0.295, 0.0845, 0.7633], ["Mg", 0.6869, 0.8271, 0.6622], ["Y", 0.5176, 0.2589, 0.4985], ["O", 0.6874, 0.0405, 0.5638], ["O", 0.1489, 0.7826, 0.7128], ["O", 0.1294, 0.635, 0.9714], ["O", 0.4304, 0.4126, 0.7867], ["Mg", 0.4676, 0.4814, 0.9496], ["O", 0.7639, 0.248, 0.8907], ["Y", 0.4362, 0.5194, 0.8473], ["Y", 0.9708, 0.5204, 0.7943], ["Mg", 0.2591, 0.1158, 0.6753], ["O", 0.6428, 0.1896, 0.6462], ["O", 0.5283, 0.1172, 0.8826], ["O", 0.5736, 0.0841, 0.4781], ["Y", 0.1936, 0.3909, 0.6903], ["Y", 0.3814, 0.8129, 0.8277], ["O", 0.5381, 0.9608, 0.6237], ["O", 0.8068, 0.9537, 0.6528], ["Y", 0.3414, 0.1038, 0.8643], ["O", 0.9108, 0.2177, 0.7938], ["Y", 0.9766, 0.6949, 0.7], ["O", 0.4384, 0.1261, 0.8051], ["Mg", 0.4279, 0.3437, 0.725], ["Mg", 0.2602, 0.4547, 0.7885], ["Y", 0.8133, 0.9494, 0.7251], ["O", 0.1467, 0.9263, 0.9306], ["O", 0.0635, 0.4511, 0.6356], ["O", 0.1082, 0.3896, 0.7919], ["O", 0.1088, 0.5078, 0.4924], ["O", 0.17, 0.8351, 0.5141], ["Mg", 0.5857, 0.718, 0.9121], ["O", 0.5147, 0.6424, 0.9576], ["Mg", 0.8113, 0.2936, 0.837], ["Y", 0.4558, 0.5589, 0.6505], ["Mg", 0.373, 0.9858, 0.6035], ["O", 0.3664, 0.9297, 0.4702], ["O", 0.3948, 0.9269, 0.8801], ["Mg", 0.125, 0.6592, 0.5207], ["Mg", 0.1859, 0.6449, 0.835], ["O", 0.8492, 0.6588, 0.8152], ["O", 0.3299, 0.0948, 0.9396], ["O", 0.5971, 0.4577, 0.6176], ["O", 0.3481, 0.7016, 0.6316], ["Y", 0.3078, 0.8287, 0.6803], ["O", 0.2979, 0.6465, 0.5022], ["O", 0.1732, 0.3456, 0.5693], ["Y", 0.7467, 0.0432, 0.5045], ["O", 0.6067, 0.6546, 0.7639], ["O", 0.182, 0.1644, 0.809], ["Mg", 0.7035, 0.5994, 0.6176], ["O", 0.9293, 0.9856, 0.4915], ["Y", 0.5957, 0.2676, 0.9109], ["O", 0.2696, 0.0813, 0.5634], ["O", 0.0013, 0.1597, 0.8793], ["O", 0.3627, 0.9997, 0.7043], ["Y", 0.8086, 0.8717, 0.9087], ["Mg", 0.0284, 0.0516, 0.9262], ["O", 0.6143, 0.1354, 0.97], ["Mg", 0.129, 0.8001, 0.6054], ["O", 0.0968, 0.3752, 0.9168], ["O", 0.3324, 0.6382, 0.7994], ["Y", 0.121, 0.2986, 0.853], ["O", 0.1154, 0.1546, 0.472], ["O", 0.9197, 0.5381, 0.7305], ["O", 0.9111, 0.4216, 0.8519], ["O", 0.9415, 0.7497, 0.9391], ["O", 0.9542, 0.7059, 0.5347], ["O", 0.4615, 0.3114, 0.9624], ["O", 0.6222, 0.9181, 0.7087], ["O", 0.2837, 0.2649, 0.8832], ["O", 0.1315, 0.0645, 0.7238], ["Y", 0.9675, 0.5918, 0.5995], ["O", 0.2586, 0.9094, 0.7869], ["Y", 0.0838, 0.3193, 0.5109], ["Mg", 0.9719, 0.7753, 0.8142], ["Mg", 0.6193, 0.348, 0.6692], ["O", 0.7201, 0.2512, 0.5085], ["Y", 0.8708, 0.5872, 0.8876], ["Mg", 0.1364, 0.0377, 0.5983], ["O", 0.7149, 0.8474, 0.5062], ["O", 0.9731, 0.8831, 0.8623], ["O", 0.8695, 0.0155, 0.9451], ["O", 0.8212, 0.4734, 0.9358], ["O", 0.0371, 0.3012, 0.7114], ["O", 0.2418, 0.7349, 0.8806], ["Mg", 0.1171, 0.9125, 0.7521], ["Y", 0.3306, 0.2551, 0.5887], ["O", 0.6685, 0.254, 0.8095], ["O", 0.5435, 0.8737, 0.7987], ["O", 0.8739, 0.2716, 0.6284], ["O", 0.9234, 0.3875, 0.4733], ["Mg", 0.5329, 0.4949, 0.5613], ["O", 0.5634, 0.6645, 0.5648], ["Y", 0.6111, 0.0409, 0.8226], ["O", 0.3015, 0.4703, 0.9528], ["O", 0.5155, 0.6872, 0.8565], ["Mg", 0.5747, 0.1241, 0.5974], ["O", 0.9594, 0.9084, 0.7736], ["O", 0.5511, 0.2265, 0.7293], ["Y", 0.9093, 0.0323, 0.8253], ["O", 0.2311, 0.9213, 0.6273], ["O", 0.6735, 0.6183, 0.4738], ["Y", 0.7681, 0.673, 0.5325], ["O", 0.4008, 0.7225, 0.7234], ["O", 0.9562, 0.2766, 0.5531], ["Y", 0.3653, 0.6983, 0.5639], ["Mg", 0.4499, 0.5758, 0.7504], ["Mg", 0.0421, 0.2898, 0.6059], ["O", 0.2477, 0.49, 0.852], ["O", 0.7499, 0.9351, 0.8475], ["Mg", 0.3304, 0.4797, 0.5073], ["Mg", 0.0242, 0.1469, 0.6892], ["Mg", 0.2194, 0.4892, 0.5987], ["O", 0.3862, 0.8607, 0.9677], ["O", 0.6181, 0.6693, 0.6643], ["Y", 0.9059, 0.4019, 0.6787], ["O", 0.6321, 0.873, 0.9312], ["O", 0.5099, 0.4552, 0.5007], ["O", 0.7425, 0.3841, 0.7084], ["O", 0.0216, 0.9248, 0.5827], ["Y", 0.5017, 0.9967, 0.9369], ["O", 0.8019, 0.517, 0.5686], ["O", 0.5252, 0.4362, 0.8948], ["Mg", 0.2935, 0.9566, 0.5235], ["O", 0.3681, 0.5047, 0.567], ["O", 0.2938, 0.2479, 0.716], ["O", 0.9978, 0.7432, 0.6361], ["Mg", 0.7971, 0.1246, 0.6481], ["O", 0.8115, 0.762, 0.7091], ["Mg", 0.539, 0.8064, 0.7424], ["Mg", 0.5174, 0.2678, 0.7909], ["Mg", 0.0659, 0.2386, 0.7677], ["Y", 0.2642, 0.2754, 0.9466], ["Y", 0.6768, 0.7427, 0.823], ["Y", 0.9154, 0.3083, 0.9195], ["Y", 0.1703, 0.543, 0.9127], ["Mg", 0.0708, 0.7951, 0.8996], ["O", 0.7573, 0.7651, 0.5955], ["Y", 0.6018, 0.8665, 0.5696], ["O", 0.2694, 0.5133, 0.7311], ["O", 0.3168, 0.4122, 0.6413], ["O", 0.0447, 0.6348, 0.8707], ["O", 0.1067, 0.1564, 0.9709], ["Mg", 0.0068, 0.8725, 0.5265], ["O", 0.4147, 0.8793, 0.557], ["Y", 0.7156, 0.5864, 0.7146]]}, "structure_after_r2scan": {"lattice_angstrom": [[11.782, 0.0, 0.0], [0.0, 11.782, 0.0], [0.0, 0.0, 32.811]], "sites_fractional": [["Ga", 0.009, 0.0324, 0.4511], ["In", 0.2379, 0.2274, 0.4442], ["Ga", 0.0017, 0.4892, 0.4484], ["In", 0.2632, 0.7669, 0.4591], ["Ga", 0.4733, 0.9875, 0.4449], ["In", 0.7796, 0.2879, 0.4504], ["Ga", 0.5421, 0.5279, 0.4539], ["In", 0.7231, 0.7614, 0.4479], ["As", 0.1203, 0.3759, 0.4012], ["As", 0.3853, 0.1279, 0.3997], ["As", 0.1137, 0.8765, 0.4099], ["As", 0.3944, 0.6344, 0.4102], ["As", 0.6183, 0.3792, 0.4062], ["As", 0.8833, 0.136, 0.4042], ["As", 0.6034, 0.8806, 0.4], ["As", 0.8904, 0.6401, 0.4105], ["Ga", 0.0021, 0.253, 0.3578], ["In", 0.2435, 0.9934, 0.3598], ["Ga", 0.0042, 0.7557, 0.3611], ["In", 0.2607, 0.5087, 0.3612], ["Ga", 0.5042, 0.2553, 0.3581], ["In", 0.7529, 0.0048, 0.3594], ["Ga", 0.496, 0.7448, 0.358], ["In", 0.7581, 0.5085, 0.3616], ["As", 0.1151, 0.125, 0.3142], ["As", 0.385, 0.375, 0.3142], ["As", 0.1151, 0.625, 0.3142], ["As", 0.385, 0.875, 0.3142], ["As", 0.6151, 0.125, 0.3142], ["As", 0.885, 0.375, 0.3142], ["As", 0.6151, 0.625, 0.3142], ["As", 0.885, 0.875, 0.3142], ["Ga", 0.0, 0.0, 0.2693], ["In", 0.25, 0.25, 0.2693], ["Ga", 0.0, 0.5, 0.2693], ["In", 0.25, 0.75, 0.2693], ["Ga", 0.5, 0.0, 0.2693], ["In", 0.75, 0.25, 0.2693], ["Ga", 0.5, 0.5, 0.2693], ["In", 0.75, 0.75, 0.2693], ["As", 0.1151, 0.375, 0.2244], ["As", 0.385, 0.125, 0.2244], ["As", 0.1151, 0.875, 0.2244], ["As", 0.385, 0.625, 0.2244], ["As", 0.6151, 0.375, 0.2244], ["As", 0.885, 0.125, 0.2244], ["As", 0.6151, 0.875, 0.2244], ["As", 0.885, 0.625, 0.2244], ["Ga", 0.0, 0.25, 0.1795], ["In", 0.25, 0.0, 0.1795], ["Ga", 0.0, 0.75, 0.1795], ["In", 0.25, 0.5, 0.1795], ["Ga", 0.5, 0.25, 0.1795], ["In", 0.75, 0.0, 0.1795], ["Ga", 0.5, 0.75, 0.1795], ["In", 0.75, 0.5, 0.1795], ["As", 0.1151, 0.125, 0.1347], ["As", 0.385, 0.375, 0.1347], ["As", 0.1151, 0.625, 0.1347], ["As", 0.385, 0.875, 0.1347], ["As", 0.6151, 0.125, 0.1347], ["As", 0.885, 0.375, 0.1347], ["As", 0.6151, 0.625, 0.1347], ["As", 0.885, 0.875, 0.1347], ["Ga", 0.0039, 0.989, 0.0897], ["In", 0.2583, 0.243, 0.0897], ["Ga", 0.9999, 0.4998, 0.0902], ["In", 0.2408, 0.7607, 0.0888], ["Ga", 0.5016, 0.9947, 0.0872], ["In", 0.7494, 0.2508, 0.0905], ["Ga", 0.5031, 0.4976, 0.0893], ["In", 0.7459, 0.7527, 0.0855], ["As", 0.1179, 0.3713, 0.0474], ["As", 0.3724, 0.1047, 0.0424], ["As", 0.1041, 0.8714, 0.0377], ["As", 0.3838, 0.6318, 0.0488], ["As", 0.6196, 0.3733, 0.0419], ["As", 0.878, 0.1086, 0.0509], ["As", 0.6123, 0.8761, 0.0362], ["As", 0.8851, 0.6166, 0.0422], ["Ga", 0.0037, 0.226, 0.0114], ["In", 0.2184, 0.9999, 0.9843], ["Ga", 0.9976, 0.7232, 0.9902], ["In", 0.2255, 0.5324, 0.0086], ["Ga", 0.5083, 0.2237, 0.0055], ["In", 0.7412, 0.0308, 0.9932], ["Ga", 0.4665, 0.7522, 0.9942], ["In", 0.7952, 0.4539, 0.9983], ["O", 0.4988, 0.2459, 0.5607], ["Y", 0.7406, 0.2087, 0.7501], ["O", 0.8423, 0.1119, 0.7036], ["O", 0.7273, 0.0329, 0.7751], ["O", 0.4988, 0.4611, 0.7056], ["O", 0.3087, 0.2969, 0.4979], ["O", 0.7162, 0.6977, 0.8859], ["O", 0.1035, 0.1489, 0.6396], ["O", 0.3821, 0.1319, 0.6299], ["O", 0.886, 0.3017, 0.9864], ["O", 0.8277, 0.5535, 0.6525], ["Mg", 0.2169, 0.6703, 0.7505], ["Mg", 0.2751, 0.8409, 0.9182], ["Y", 0.5102, 0.0534, 0.6838], ["O", 0.1389, 0.6274, 0.5804], ["O", 0.0699, 0.6543, 0.7868], ["Mg", 0.872, 0.8509, 0.6126], ["Y", 0.77, 0.3146, 0.5699], ["Y", 0.2723, 0.0718, 0.7621], ["Mg", 0.6719, 0.807, 0.6619], ["Y", 0.5102, 0.2501, 0.4969], ["O", 0.6678, 0.0323, 0.5653], ["O", 0.1264, 0.7719, 0.712], ["O", 0.1181, 0.6336, 0.9726], ["O", 0.4095, 0.3999, 0.7875], ["Mg", 0.4527, 0.4772, 0.9493], ["O", 0.7451, 0.2463, 0.8926], ["Y", 0.4142, 0.5096, 0.8472], ["Y", 0.9537, 0.5041, 0.7931], ["Mg", 0.2549, 0.123, 0.6704], ["O", 0.6258, 0.1734, 0.6475], ["O", 0.5104, 0.1104, 0.8816], ["O", 0.5603, 0.072, 0.4799], ["Y", 0.1705, 0.383, 0.6911], ["Y", 0.3628, 0.8032, 0.8272], ["O", 0.5163, 0.9479, 0.6241], ["O", 0.79, 0.9385, 0.6529], ["Y", 0.32, 0.0983, 0.8622], ["O", 0.8916, 0.2003, 0.7948], ["Y", 0.9534, 0.6805, 0.6985], ["O", 0.4191, 0.1124, 0.8033], ["Mg", 0.4046, 0.3361, 0.725], ["Mg", 0.24, 0.4445, 0.7885], ["Y", 0.7927, 0.9338, 0.724], ["O", 0.1304, 0.921, 0.9311], ["O", 0.0448, 0.4396, 0.6367], ["O", 0.0909, 0.3735, 0.7913], ["O", 0.097, 0.4953, 0.494], ["O", 0.1525, 0.8221, 0.5139], ["Mg", 0.5682, 0.7105, 0.9113], ["O", 0.5003, 0.6371, 0.9579], ["Mg", 0.794, 0.2785, 0.8378], ["Y", 0.4392, 0.5409, 0.65], ["Mg", 0.3548, 0.9744, 0.602], ["O", 0.3541, 0.919, 0.4705], ["O", 0.3744, 0.9207, 0.8794], ["Mg", 0.1104, 0.6471, 0.5213], ["Mg", 0.166, 0.6354, 0.8354], ["O", 0.8282, 0.6413, 0.8151], ["O", 0.316, 0.0908, 0.9406], ["O", 0.5813, 0.4386, 0.6189], ["O", 0.332, 0.6846, 0.6324], ["Y", 0.2869, 0.8164, 0.6789], ["O", 0.2849, 0.6352, 0.503], ["O", 0.1518, 0.3324, 0.5704], ["Y", 0.7314, 0.0332, 0.506], ["O", 0.5855, 0.6429, 0.7644], ["O", 0.1747, 0.1527, 0.8131], ["Mg", 0.6844, 0.5824, 0.6182], ["O", 0.9132, 0.9745, 0.4903], ["Y", 0.5756, 0.2612, 0.9103], ["O", 0.253, 0.0699, 0.5622], ["O", 0.9873, 0.1588, 0.8826], ["O", 0.3362, 0.9958, 0.7006], ["Y", 0.7909, 0.8638, 0.9089], ["Mg", 0.0126, 0.0475, 0.9278], ["O", 0.5986, 0.1297, 0.9699], ["Mg", 0.1073, 0.7877, 0.6032], ["O", 0.0829, 0.3684, 0.9185], ["O", 0.3123, 0.6283, 0.8002], ["Y", 0.1058, 0.2907, 0.8539], ["O", 0.1018, 0.145, 0.4741], ["O", 0.9011, 0.5246, 0.7302], ["O", 0.8951, 0.409, 0.8515], ["O", 0.927, 0.7511, 0.9411], ["O", 0.9352, 0.6938, 0.5367], ["O", 0.4476, 0.3088, 0.9637], ["O", 0.6024, 0.9034, 0.708], ["O", 0.2717, 0.2601, 0.8837], ["O", 0.0947, 0.0616, 0.7343], ["Y", 0.9495, 0.5776, 0.5994], ["O", 0.238, 0.8949, 0.7858], ["Y", 0.0626, 0.3081, 0.512], ["Mg", 0.951, 0.7577, 0.8146], ["Mg", 0.5986, 0.328, 0.6722], ["O", 0.708, 0.2398, 0.5075], ["Y", 0.8505, 0.5758, 0.8849], ["Mg", 0.1194, 0.0252, 0.5977], ["O", 0.7014, 0.838, 0.5084], ["O", 0.9515, 0.8712, 0.8613], ["O", 0.8525, 0.0097, 0.9454], ["O", 0.8124, 0.4712, 0.9366], ["O", 0.016, 0.2895, 0.7117], ["O", 0.2232, 0.7254, 0.8813], ["Mg", 0.0926, 0.8983, 0.7529], ["Y", 0.3166, 0.2491, 0.5816], ["O", 0.6499, 0.2373, 0.8095], ["O", 0.5249, 0.862, 0.7984], ["O", 0.8542, 0.2586, 0.6287], ["O", 0.9111, 0.3808, 0.4729], ["Mg", 0.5166, 0.474, 0.5617], ["O", 0.5467, 0.6459, 0.566], ["Y", 0.59, 0.0301, 0.822], ["O", 0.2866, 0.4679, 0.9527], ["O", 0.4963, 0.6778, 0.8564], ["Mg", 0.5517, 0.1189, 0.5981], ["O", 0.9337, 0.887, 0.7732], ["O", 0.5297, 0.2176, 0.7276], ["Y", 0.8849, 0.0137, 0.822], ["O", 0.2137, 0.9044, 0.6245], ["O", 0.6611, 0.6116, 0.4745], ["Y", 0.7478, 0.6603, 0.5343], ["O", 0.378, 0.7169, 0.7247], ["O", 0.9346, 0.2692, 0.5538], ["Y", 0.3518, 0.6832, 0.5651], ["Mg", 0.428, 0.5676, 0.7502], ["Mg", 0.0227, 0.277, 0.6068], ["O", 0.2245, 0.4806, 0.8523], ["O", 0.7286, 0.9263, 0.848], ["Mg", 0.3155, 0.4682, 0.5074], ["Mg", 0.0063, 0.1336, 0.6909], ["Mg", 0.2008, 0.4754, 0.5999], ["O", 0.3708, 0.8568, 0.9678], ["O", 0.5992, 0.6524, 0.6648], ["Y", 0.8855, 0.3886, 0.6789], ["O", 0.6132, 0.8644, 0.9321], ["O", 0.495, 0.4459, 0.4994], ["O", 0.724, 0.3699, 0.7098], ["O", 0.0019, 0.9147, 0.5817], ["Y", 0.4845, 0.9918, 0.9349], ["O", 0.7821, 0.5032, 0.5697], ["O", 0.5079, 0.4306, 0.8945], ["Mg", 0.2763, 0.9428, 0.5231], ["O", 0.3509, 0.4852, 0.5677], ["O", 0.2715, 0.2382, 0.716], ["O", 0.978, 0.7309, 0.635], ["Mg", 0.7795, 0.1095, 0.6477], ["O", 0.7887, 0.7468, 0.7089], ["Mg", 0.5197, 0.7935, 0.7422], ["Mg", 0.4986, 0.255, 0.7896], ["Mg", 0.0488, 0.218, 0.7679], ["Y", 0.2491, 0.2715, 0.9466], ["Y", 0.6569, 0.7314, 0.8224], ["Y", 0.9008, 0.3026, 0.9201], ["Y", 0.1506, 0.5376, 0.9135], ["Mg", 0.052, 0.7902, 0.8996], ["O", 0.7351, 0.7537, 0.597], ["Y", 0.5842, 0.8574, 0.5705], ["O", 0.2523, 0.5034, 0.7316], ["O", 0.2974, 0.3986, 0.6429], ["O", 0.0238, 0.629, 0.8716], ["O", 0.0953, 0.1515, 0.9726], ["Mg", 0.9887, 0.8598, 0.5254], ["O", 0.3972, 0.8644, 0.5569], ["Y", 0.6929, 0.5701, 0.7152]]}, "definitions": "The barrier for holes is the channel's valence edge less the insulator's, and that for electrons is the insulator's conduction edge less the channel's. By our own rule, the glass's valence edge passes over one filled level for every 20 anions, which in oxides usually puts it 0.2 to 0.7 eV under the highest, and with nitrogen can put it further. Its conduction edge passes over up to as many empty levels that are spread over fewer than ten atoms.", "run_times": ["r²SCAN and HSE06 on the channel's crystal in our DFT code (8 atoms): 279 s on 16 vCPUs (AMD EPYC).", "melt, quench and vibrations of the glass with PET-MAD, 6 runs (108 atoms): 1,428 to 1,977 s each on 4 vCPUs (AMD EPYC).", "r²SCAN relaxation of the glass in our DFT code, 6 runs (108 atoms): 84 to 479 s each on 16 vCPUs (AMD EPYC, Intel Xeon).", "levels of the glass in our DFT code, once with HSE06 and twice with dielectric-dependent PBE0, 6 runs (108 atoms): 195 to 563 s each on 16 vCPUs (AMD EPYC, Intel Xeon).", "melt and quench of the insulator on the channel with PET-MAD, 10 runs (253 atoms): 1,013 to 1,316 s each on 16 vCPUs (AMD EPYC).", "r²SCAN relaxation of the stack in our DFT code, 10 runs (253 atoms): 282 to 669 s each on 16 vCPUs (AMD EPYC, Intel Xeon)."]}